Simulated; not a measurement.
{"formula": "InAlVF6", "space_group": "P312", "property": "band gap and magnetic moments under pressure", "method": {"name": "r²SCAN+U (U = 1 eV on V), from cells of slightly less and more volume with the shape and atoms relaxed, at 0 K", "program": "dft", "known_error": "In our tests of r²SCAN on nine mostly stiff crystals without moments, the gap's dE/d ln V was on average 1.0 eV from the measured one and its dE/dP 7 meV per GPa, though a soft crystal's error per GPa can be many times that, and those tests say nothing of a magnet's slopes."}, "notes": ["The remaining notes are on the crystal's structure and ground state.", "In our tests on five chlorides and bromides, the gap in r²SCAN with a U was up to 1.5 eV too narrow. We have tested no fluoride, whose gap may be several eV too narrow.", "r²SCAN+U can choose the wrong magnetic order, or give one to a crystal that really has none."], "caution": "The crystal's structure or ground state is in some doubt; see the notes after the results.", "structure": {"cell": {"a": 5.258, "c": 5.931}, "sites": [["In", "1a", 0, 0, 0], ["Al", "1d", "1/3", "2/3", 0.5], ["V", "1f", "2/3", "1/3", 0.5], ["F", "6l", 0.0386, 0.3905, 0.3278]], "relaxed_in": "r²SCAN+U (U = 1 eV on V)", "starting_structure": "a calculated one from the Alexandria database"}, "values": {"gap_slope_with_pressure_meV_per_GPa": 120, "gap_slope_with_log_volume_eV": -4.73, "least_direct_gap_slope_with_log_volume_eV": -4.88, "log_moment_slope_with_log_volume": 0.0, "hydrostatic_bulk_modulus_GPa": 39.4}, "ground_state": {"method": "r²SCAN+U", "program": "dft", "energy_above_hull_meV_per_atom": 60, "band_gap_eV": 2.25, "magnetic_order": "ferromagnetic", "kind_of_order_is_decided_in_this_method": false}, "notes_on_the_results": {"notes": ["With 2% less and more volume (steps of 0.02 in ln V), and the shape and atoms relaxed, in the same magnetic order, the pressure changes by +0.83 and −0.75 GPa, which is a bulk modulus of 39.4 GPa. Each 1% of volume changes a by 0.16% and c by 0.67%.", "The r²SCAN+U gap changes by +94 meV when squeezed and by −95 meV when stretched, so dE/d ln V is −4.73 eV and dE/dP is 120.0 meV per GPa.", "The least direct gap changes by +97 meV when squeezed and by −98 meV when stretched, so its dE/d ln V is −4.88 eV and its dE/dP is 123.8 meV per GPa.", "The integral of the spin density's size, which is 0.34 μB per atom, changes by 0.00% when squeezed and by 0.00% when stretched, so d ln m/d ln V is 0.00. The net moment doesn't change.", "The remaining notes are on the crystal's structure and ground state.", "The magnetic order is undecided, since the lowest states are too close to rank with confidence.", "The gap depends on the order: in r²SCAN+U and on the same k-points, another state, with opposed spins and no net moment, has a gap that is 0.06 eV wider."]}, "run_times": {"this_property": ["r²SCAN+U relaxation in a fixed cell, 5 runs (9 atoms, 7×7×7 k-mesh, spin-polarised): from 11 s (1 step) to 26 s (4 steps) on 16 vCPUs (AMD EPYC), summing to 83 s.", "r²SCAN+U single point with band energies, 3 runs (9 atoms, 7×7×7 k-mesh, bands at 42 k-points, spin-polarised): 9 to 14 s each on 16 vCPUs (AMD EPYC), summing to 34 s.", "Together these used 31 vCPU-minutes."]}}